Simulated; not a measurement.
{"formula": "Hf2Mo3Al4", "space_group": "Fmmm", "property": "Bader charges", "method": {"name": "r²SCAN, with Bader's analysis of the density", "program": "our DFT code", "known_error": "In our tests on over 100 crystals, our DFT code's and VASP's mean charges of an element differed by 0.01 e in the median, and by about 0.3 e at most, in perchlorates, where our DFT code's match a calculation with all the electrons."}, "notes": ["Sites are numbered by element in the order of the structure's list, and are given only where an element's atoms differ by 0.05 e or more.", "A Bader charge is not an oxidation state: in a salt it's usually smaller, and in an alloy it also counts how the atoms share the space.", "Our own script averages the atoms' charges, and gives any maximum of the density on a bond between two like atoms of a non-metal or metalloid to those atoms.", "Electrons between the atoms, as in an electride, count as an atom's unless the density has a maximum there.", "The values leave out spin–orbit coupling."], "structure": {"cell": {"a": 5.187, "b": 9.185, "c": 13.098}, "sites": [["Hf", "8i", 0, 0, 0.3761], ["Mo", "4a", 0, 0, 0], ["Mo", "8e", 0.25, 0.25, 0], ["Al", "16m", 0, 0.159, 0.1748]], "relaxed_in": "r²SCAN", "starting_structure": "a calculated one from the Alexandria database"}, "values": {"mean_charges_e": {"Hf": 1.27, "Mo": -0.94, "Al": 0.07}, "charges_of_unlike_sites_e": {"Mo1": -1.04, "Mo2": -0.89}, "mean_basin_volumes_Å3": {"Hf": 15.9, "Mo": 19.9, "Al": 16.1}}, "ground_state": {"method": "r²SCAN", "program": "our DFT code", "energy_above_hull_meV_per_atom": 109, "magnetic_order": "none"}, "run_times": {"this_property": ["Our DFT code, r²SCAN single point with Bader charges (9 atoms, 675 k-points): 71 s on 4 vCPUs (AMD EPYC)."]}}